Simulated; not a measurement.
{"layers_of": "Al", "formula": "Al", "series": "Only the coverage changes.", "face": "NiAl(100)", "about": "Part of a network of reactions for the thermal atomic layer deposition of NiAl on itself. The slab was cut from the crystal at rev-vdW-DF2's lattice (a = 2.881 Å), and is 8.6 Å thick, with its lowest 57% of atoms held and Al outermost. In rev-vdW-DF2 its surface energy is 26% above that of the lowest face that was tried, (110), at chemical potentials midway between those of the film's equilibria with its two neighbouring solids. In rev-vdW-DF2's tests of this slab with Cl, CO and an adatom, a finer k-mesh than the energies' moved an energy of adsorption by up to 0.02 eV (1.4%), a wider cell (where the site was the same) by 0.007 eV (0.4%), and more held layers by 0.03 eV (1.9%), where the percentages are of those energies' mean size.", "method": "Plane-wave PAW DFT in our DFT code. rev-vdW-DF2 made the structures and vibrations, from starts that learned potentials proposed, and r²SCAN+rVV10, optB88-vdW and RPBE are single points on those structures. optB88-vdW is close kin to rev-vdW-DF2, so their agreement shows little. RPBE has no dispersion, so it binds large fragments too weakly, to the slab and to each other. A star marks what is adsorbed. Energies are electronic, with no zero-point energy unless they say so. PET-MAD ran with D3 dispersion. The slab is Al48Ni36, with its lowest 48 atoms held, in a cell of 1.00 nm² by 25 Å, with a dipole correction. Its k-mesh is 2×2 shifted for structures and 3×3 shifted for energies, which are extrapolated from a Gaussian smearing of 0.2 eV. Each energy had a search for lower electronic states. rev-vdW-DF2's also tested for a magnet, and the other methods have spin only where it found one. Each layer is the lowest that was found with every copy whole and touching the slab, and with no atom of the slab over about 1.8 Å from its site. It has to repeat with the cell, so an order that doesn't fit is missed. Copies may not come within bonding distance, of about 1.25 single bonds, except by metal, Si or B atoms, or as bare P. Nothing here tests a layer against breaking up, or against a compound of the film.", "known_errors": ["Against 9 binding energies of H, O and small molecules on Ru, Rh and Ir, derived from measurements, the mean absolute error was 0.33 eV (29% of the mean size) in rev-vdW-DF2, 0.49 (43%) in r²SCAN+rVV10, 0.33 (29%) in optB88-vdW and 0.29 (25%) in RPBE. In rev-vdW-DF2, all of them were too strong. RPBE's error is mostly that of NH₃ and two alkanes, which it binds too weakly or not at all. In rev-vdW-DF2, 7 differences between them of over 0.2 eV (0.61 on average) were 25% off, and 100% had the right sign. So rev-vdW-DF2 missed our pass mark (0.2 eV and 25%, with differences under 50% off and 85% right in sign). Trends between faces are barely tested. No measured case had a halogen, a precursor or a large ligand, or was on Mo or a compound.", "Against the 7 densest layers seen in vacuum on Ru and Rh, the mean absolute error was 0.10 of a layer (17% of the mean size) in rev-vdW-DF2, 0.14 (23%) in r²SCAN+rVV10, 0.10 (17%) in optB88-vdW and 0.08 (14%) in RPBE. Ours end where one more molecule binds by under 30 kT, partly at assumed temperatures, and Cl's and Br's were 56% and 31% too dense in rev-vdW-DF2, though slow sticking may limit the measured ones. Against 2 measured falls of binding with coverage on Ru, the mean absolute error was 0.18 eV (41% of the mean size) in rev-vdW-DF2, 0.15 (34%) in r²SCAN+rVV10, 0.18 (40%) in optB88-vdW and 0.07 (16%) in RPBE. So rev-vdW-DF2 met our pass mark (20% in the layers, and 0.2 eV and 50% in the falls). No measured case was of a large ligand, or on Mo or a compound.", "For 42 random fragments and faces, a search twice as long from another seed differed by 0.010 eV a copy on average over 216 counts (4% of their mean change with coverage), and 0.24 at worst, where no atom of the slab had moved by over 0.8 Å. Where one had, it was 0.037 eV a copy on average over 69 counts (11% of their mean change with coverage), and 0.23 at worst.", "In 54 random cases with no spin in the narrower cells, VASP's r²SCAN+rVV10 gave the changes in a copy's mean energy with coverage within 0.011 eV of this program's on average (2.4% of their mean size), and 0.05 eV at worst."], "search": "At each count the learned potential PET-MAD began 64 to 96 relaxations, of ordered and random arrangements and of changes to the lowest. Another learned potential also ranked the lowest, with short anneals. DFT relaxed up to 4 of each count, and a lower one may exist.", "reaction": "Al(solid) → Al*", "how_to_read": "A further copy's energy is the mean for those added since the row before. Structures have z from the clean slab's highest atom. Only the last listed copy vibrates, with everything else still, and it needn't be a typical one.", "clean_face_in_rev-vdW-DF2": {"sides_Å": [[10.39, 0.0], [-3.99, 9.59]], "repeats_of_its_smallest_cell": 12, "work_function_eV": 4.22, "highest_atoms_Å": "Ni 2.40 8.79 -1.36; Ni 4.79 7.19 -1.37; Ni 7.19 5.59 -1.36; Ni -1.60 7.99 -1.37; Ni 0.80 6.39 -1.37; Ni 3.20 4.79 -1.37; Ni 5.59 3.20 -1.37; Ni 7.99 1.60 -1.36; Ni -0.80 4.00 -1.36; Ni 1.60 2.40 -1.36; Ni 3.99 0.80 -1.37; Ni 0.00 0.00 -1.37; Al 2.80 6.79 0.00; Al 5.19 5.19 0.00; Al 7.59 3.59 0.00; Al -1.20 5.99 0.00; Al 1.20 4.40 0.00; Al 3.60 2.80 0.00; Al 5.99 1.20 0.00; Al 4.39 9.19 0.00; Al -0.40 2.00 0.00; Al 2.00 0.40 0.00; Al 0.40 8.39 0.00; Al 6.79 7.59 0.00"}, "layers": [{"copies": 1, "per_nm²": 1.0, "each_further_copy_eV": {"rev-vdW-DF2": -0.53, "r²SCAN+rVV10": -0.5, "optB88-vdW": -0.61, "RPBE": -0.49, "range": "0.12 eV, 23% of their mean size (0.11 eV without RPBE)", "signs": "agree"}, "in_rev-vdW-DF2": {"copies_by_their_bonds": {"Al to 4 Al": 1}, "bonds_to_the_slab_Å": {"Al–Al": "2.62"}, "mean_bader_charge_e": -0.06, "work_function_eV": 4.27, "largest_move_of_a_slab_atom_Å": 0.13, "the_last_copy's_wavenumbers_cm-1": "208 209 237", "structure_Å": "Al -0.80 4.00 1.72"}}, {"copies": 4, "per_nm²": 4.0, "each_further_copy_eV": {"rev-vdW-DF2": -0.34, "r²SCAN+rVV10": -0.37, "optB88-vdW": -0.39, "RPBE": -0.31, "range": "0.08 eV, 23% of their mean size (0.05 eV without RPBE)", "signs": "agree"}, "mean_of_all_copies_eV": {"rev-vdW-DF2": -0.39, "r²SCAN+rVV10": -0.4, "optB88-vdW": -0.44, "RPBE": -0.35}, "in_rev-vdW-DF2": {"copies_by_their_bonds": {"Al to 4 Al": 4}, "bonds_to_the_slab_Å": {"Al–Al": "2.67 to 2.72"}, "to_the_nearest_other_copy_Å": "2.73", "contacts_of_bonding_length_between_copies": {"Al–Al": 2}, "mean_bader_charge_e": -0.09, "work_function_eV": 4.29, "largest_move_of_a_slab_atom_Å": 0.15, "the_last_copy's_wavenumbers_cm-1": "179 196 222", "structure_Å": "Al 6.33 9.63 1.75; Al 3.13 4.83 1.75; Al 8.05 1.56 1.75; Al 0.86 6.35 1.75"}}, {"copies": 6, "per_nm²": 6.0, "each_further_copy_eV": {"rev-vdW-DF2": -0.1, "r²SCAN+rVV10": -0.04, "optB88-vdW": -0.1, "RPBE": -0.14, "range": "0.10 eV, of values near zero (0.06 eV without RPBE)", "signs": "agree"}, "mean_of_all_copies_eV": {"rev-vdW-DF2": -0.29, "r²SCAN+rVV10": -0.28, "optB88-vdW": -0.33, "RPBE": -0.28}, "in_rev-vdW-DF2": {"copies_by_their_bonds": {"Al to 4 Al": 6}, "bonds_to_the_slab_Å": {"Al–Al": "2.69 to 2.87"}, "to_the_nearest_other_copy_Å": "2.68 to 2.74", "contacts_of_bonding_length_between_copies": {"Al–Al": 7}, "mean_bader_charge_e": -0.05, "work_function_eV": 4.35, "largest_move_of_a_slab_atom_Å": 0.17, "the_last_copy's_wavenumbers_cm-1": "152 185 203", "structure_Å": "Al 10.34 0.06 1.89; Al 3.12 4.81 1.89; Al 8.06 1.58 1.89; Al 0.84 6.33 1.89; Al -0.72 3.94 1.97; Al 1.51 2.45 1.97"}}, {"copies": 8, "per_nm²": 8.0, "each_further_copy_eV": {"rev-vdW-DF2": -0.06, "r²SCAN+rVV10": -0.03, "optB88-vdW": -0.05, "RPBE": -0.08, "range": "0.05 eV, of values near zero (0.03 eV without RPBE)", "signs": "too near zero to tell"}, "mean_of_all_copies_eV": {"rev-vdW-DF2": -0.23, "r²SCAN+rVV10": -0.22, "optB88-vdW": -0.26, "RPBE": -0.23}, "in_rev-vdW-DF2": {"copies_by_their_bonds": {"Al to 4 Al": 8}, "bonds_to_the_slab_Å": {"Al–Al": "2.82 to 2.91"}, "to_the_nearest_other_copy_Å": "2.72 to 2.73", "contacts_of_bonding_length_between_copies": {"Al–Al": 12}, "mean_bader_charge_e": -0.01, "work_function_eV": 4.37, "largest_move_of_a_slab_atom_Å": 0.12, "the_last_copy's_wavenumbers_cm-1": "147 173 193", "structure_Å": "Al 10.32 0.04 2.01; Al 3.13 4.84 2.01; Al 8.05 1.56 2.01; Al 0.86 6.35 2.01; Al -0.74 3.95 2.01; Al 1.53 2.44 2.01; Al 2.46 8.75 2.01; Al 4.73 7.23 2.01"}}, {"copies": 10, "per_nm²": 10.0, "each_further_copy_eV": {"rev-vdW-DF2": 0.1, "r²SCAN+rVV10": 0.22, "optB88-vdW": 0.1, "RPBE": 0.11, "range": "0.12 eV, 91% of their mean size (0.12 eV without RPBE)", "signs": "agree"}, "mean_of_all_copies_eV": {"rev-vdW-DF2": -0.17, "r²SCAN+rVV10": -0.13, "optB88-vdW": -0.19, "RPBE": -0.16}, "in_rev-vdW-DF2": {"copies_by_their_bonds": {"Al to 4 Al": 10}, "bonds_to_the_slab_Å": {"Al–Al": "2.85 to 3.00"}, "to_the_nearest_other_copy_Å": "2.77 to 2.82", "contacts_of_bonding_length_between_copies": {"Al–Al": 17}, "mean_bader_charge_e": 0.01, "work_function_eV": 4.51, "largest_move_of_a_slab_atom_Å": 0.1, "the_last_copy's_wavenumbers_cm-1": "149 177 184", "structure_Å": "Al -1.63 7.94 2.08; Al 1.52 2.47 2.03; Al 2.49 8.75 2.03; Al 6.44 9.59 2.17; Al 0.78 6.43 2.17; Al 3.10 4.84 2.03; Al 8.06 1.53 2.03; Al -0.84 3.99 2.17; Al 4.81 7.15 2.17; Al 7.22 5.64 2.07"}}, {"copies": 12, "per_nm²": 12.1, "each_further_copy_eV": {"rev-vdW-DF2": -0.18, "r²SCAN+rVV10": -0.08, "optB88-vdW": -0.15, "RPBE": -0.17, "range": "0.10 eV, 69% of their mean size (0.10 eV without RPBE)", "signs": "agree"}, "mean_of_all_copies_eV": {"rev-vdW-DF2": -0.17, "r²SCAN+rVV10": -0.12, "optB88-vdW": -0.18, "RPBE": -0.16}, "in_rev-vdW-DF2": {"copies_by_their_bonds": {"Al to 4 Al": 12}, "bonds_to_the_slab_Å": {"Al–Al": "2.96 to 2.97"}, "to_the_nearest_other_copy_Å": "2.88", "contacts_of_bonding_length_between_copies": {"Al–Al": 24}, "mean_bader_charge_e": 0.01, "work_function_eV": 4.59, "largest_move_of_a_slab_atom_Å": 0.07, "the_last_copy's_wavenumbers_cm-1": "142 162 164", "structure_Å": "Al 3.99 0.80 2.19; Al -0.80 4.00 2.19; Al 4.79 7.19 2.19; Al 2.40 8.79 2.19; Al 1.60 2.40 2.19; Al 7.19 5.59 2.19; Al -1.60 7.99 2.19; Al 7.99 1.60 2.19; Al 3.20 4.79 2.19; Al 5.59 3.20 2.19; Al 0.80 6.39 2.19; Al 0.00 0.00 2.19"}}, {"copies": 14, "per_nm²": 14.1, "each_further_copy_eV": {"rev-vdW-DF2": 0.09, "r²SCAN+rVV10": -0.01, "optB88-vdW": 0.04, "RPBE": 0.12, "range": "0.13 eV, of values near zero (0.10 eV without RPBE)", "signs": "too near zero to tell"}, "mean_of_all_copies_eV": {"rev-vdW-DF2": -0.13, "r²SCAN+rVV10": -0.11, "optB88-vdW": -0.15, "RPBE": -0.12}, "in_rev-vdW-DF2": {"copies_by_their_bonds": {"Al to 4 Al": 8, "Al to 2 Al": 4, "no bond to the slab": 2}, "bonds_to_the_slab_Å": {"Al–Al": "2.73 to 3.08"}, "to_the_nearest_other_copy_Å": "2.69 to 2.86", "contacts_of_bonding_length_between_copies": {"Al–Al": 37}, "mean_bader_charge_e": 0.02, "work_function_eV": 4.31, "largest_move_of_a_slab_atom_Å": 0.19, "the_last_copy_is_bonded": "no bond to the slab", "the_last_copy's_wavenumbers_cm-1": "136 209 226", "structure_Å": "Al -3.86 9.49 2.18; Al 1.82 2.17 2.13; Al -1.10 4.11 2.13; Al 7.85 1.69 2.18; Al -0.88 9.23 2.44; Al 6.45 4.34 2.44; Al 5.08 7.08 2.13; Al 2.17 9.01 2.13; Al 3.62 4.52 2.01; Al 0.37 6.68 2.02; Al -2.47 6.83 2.44; Al 4.86 1.95 2.44; Al 2.75 6.72 3.41; Al 1.24 4.46 3.40"}}, {"copies": 16, "per_nm²": 16.1, "each_further_copy_eV": {"rev-vdW-DF2": -0.1, "r²SCAN+rVV10": -0.21, "optB88-vdW": -0.11, "RPBE": -0.1, "range": "0.11 eV, 85% of their mean size (0.11 eV without RPBE)", "signs": "agree"}, "mean_of_all_copies_eV": {"rev-vdW-DF2": -0.13, "r²SCAN+rVV10": -0.12, "optB88-vdW": -0.15, "RPBE": -0.12}, "in_rev-vdW-DF2": {"copies_by_their_bonds": {"Al to 4 Al": 8, "Al to 1 Al": 4, "Al to 2 Al": 4}, "bonds_to_the_slab_Å": {"Al–Al": "2.79 to 3.14"}, "to_the_nearest_other_copy_Å": "2.73 to 2.77", "contacts_of_bonding_length_between_copies": {"Al–Al": 48}, "mean_bader_charge_e": 0.01, "work_function_eV": 4.2, "largest_move_of_a_slab_atom_Å": 0.2, "the_last_copy_is_bonded": "Al to 1 Al", "the_last_copy's_wavenumbers_cm-1": "130 202 218", "structure_Å": "Al 4.33 7.50 2.12; Al 1.14 2.70 2.11; Al 3.59 2.80 3.31; Al 6.79 7.59 3.31; Al 7.18 0.41 2.48; Al -0.01 5.20 2.47; Al 2.74 5.10 2.12; Al 9.93 0.30 2.11; Al 4.44 0.50 2.10; Al 7.63 5.30 2.10; Al 8.78 2.80 2.47; Al 1.59 7.60 2.48; Al -1.16 7.70 2.10; Al 6.03 2.90 2.10; Al 1.99 0.40 3.31; Al 5.19 5.20 3.31"}}], "denser_layers": "With 17 copies PET-MAD's relaxations left no such layer: a copy rose out of contact with the slab (32 starts). DFT didn't try that count. So the last row is where the search ended, and a real layer may saturate before or after it.", "unevenness": "In rev-vdW-DF2 these counts lie above patches of a thinner and a denser layer: 10 (0.27 eV a cell). Either the copies gather into islands, or the cell or the search missed a lower arrangement.", "whether_the_methods_agree_on_further_copies": {"margin_eV": 0.05, "on_each_member's_sign": {"agree": 5, "disagree": 0, "too_close_to_tell": 3}, "on_each_pair's_order": {"agree": 20, "disagree": 1, "too_close_to_tell": 7}}, "run_times": ["a search for a fragment's layers with the learned potential PET-MAD (104 atoms): 1,651 s on 16 vCPUs (Intel Xeon).", "anneals by molecular dynamics, and relaxations with a learned potential, and not DFT, 8 runs (85 to 100 atoms): 92 to 148 s each on one shared H100.", "relaxations with a learned potential, and not DFT, 8 runs (85 to 100 atoms): 1 to 2 s each on one shared H100.", "rev-vdW-DF2 relaxation of a slab in our DFT code, 29 runs (84 to 100 atoms): 28 to 217 s each on 16 vCPUs (AMD EPYC, Intel Xeon).", "rev-vdW-DF2 single point on a slab in our DFT code, with a search for lower electronic states, 10 runs (84 to 100 atoms): 25 to 821 s each on 16 vCPUs (AMD EPYC, Intel Xeon).", "r²SCAN+rVV10 single point on a slab in our DFT code, with a search for lower electronic states, 9 runs (84 to 100 atoms): 99 to 383 s each on 16 vCPUs (AMD EPYC, Intel Xeon).", "optB88-vdW single point on a slab in our DFT code, with a search for lower electronic states, 9 runs (84 to 100 atoms): 30 to 78 s each on 16 vCPUs (AMD EPYC, Intel Xeon).", "RPBE single point on a slab in our DFT code, with a search for lower electronic states, 9 runs (84 to 100 atoms): 31 to 95 s each on 16 vCPUs (AMD EPYC, Intel Xeon).", "rev-vdW-DF2 force constants of an adsorbate by finite differences in our DFT code, 8 runs (85 to 100 atoms): 65 to 240 s each on 16 vCPUs (AMD EPYC, Intel Xeon)."]}